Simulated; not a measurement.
{"material": "amorphous SiO₂/largely crystalline HfO₂ with an oxide layer of 50% Ge and 50% Lu", "family": "dipole layers between amorphous silica and largely crystalline hafnia", "design": {"dopant": "Ge", "codopant": "Lu", "share": 50}, "added_cations_1e14_per_cm2": {"Ge": 3.63, "Lu": 3.63}, "method": "Learned potentials made this structure. NEP89 quenched the two films, and PET-MAD relaxed them, and then, with every mass set to 25 u, melted the middle of the stack at 5000 K, held it at 3200 K for 4.5 ps, cooled it to 1400 K in 9 ps and then to 100 K, and relaxed it. r²SCAN at 500 eV (PAW, Γ point, dipole correction) then relaxed it for up to 12 steps, towards 0.12 eV/Å. Atoms tagged 0 stayed where the potentials put them, and those tagged 2 moved as one body. The undoped stacks' and crystalline oxides' values were calculated beforehand in the DFT code, with the same PAW files. A threshold shift is the vacuum step of a blank, which is the same stack with a layer of HfO₂, less this stack's.", "check_against_measurements": "This method missed its check: for six elements, differences between mean shifts were 0.32 V off, where 0.25 was allowed and predicting no change gives 0.44. That supports a large change's direction, and not its size. The other quantities are unchecked. No measured shift was compared for Ge. No measured shift was compared for Lu.", "limits": "There is no silicon channel, gate metal or fixed charge, and the layer was put at the interface by hand. The potentials have no explicit long-range electrostatics. PET-MAD's energies favour large dipoles more than r²SCAN's do, so it probably exaggerates differences between layers. The slab's free faces can set its gap. The melt's height is fixed by an assumed volume for each oxide, which the added thickness mostly repeats.", "note": "This is one small glass. Its step scatters from glass to glass by 0.6 to 1.2 V, depending on the layer, so only the mean of many is a prediction. A state's shares are as the DFT code divides it among the atoms, and another division would give other shares.", "zero_of_the_shifts": "The blank only adds HfO₂ to HfO₂, which should shift nothing, yet its vacuum step lies 0.26 ± 0.05 V from that of the stack with no layer, for an unknown cause. So the zero of these shifts is unsure by about that much, and those from the blank were mostly more negative than the measured ones. This layer's mean shift is negative from the blank and positive from the stack with no layer, so the calculation doesn't show which way it moves a threshold.", "threshold_shift_of_all_cells_V": {"mean": -0.124, "standard_error": 0.075, "cells": 124, "mean_from_the_stack_with_no_layer": 0.142}, "r2SCAN": {"vacuum_step_hafnia_less_silica_eV": -1.63, "slab_gap_eV": 3.862, "highest_filled_state_shares": {"O": 0.91, "Si": 0.04, "Hf": 0.0, "Ge": 0.0, "Lu": 0.06}, "lowest_empty_state_shares": {"O": 0.6, "Si": 0.05, "Hf": 0.08, "Ge": 0.24, "Lu": 0.03}, "threshold_shift_V": 0.363, "largest_force_left_eV_per_angstrom": 0.116, "dopants": {"Ge": {"effective_coordination_number": 4.04, "oxygen_bond_angstrom": 1.768, "share_of_its_oxygens_on_Si": 0.38, "share_of_its_oxygens_on_Hf": 0.38}, "Lu": {"effective_coordination_number": 4.97, "oxygen_bond_angstrom": 2.169, "share_of_its_oxygens_on_Si": 0.53, "share_of_its_oxygens_on_Hf": 0.47}}, "Si_O_Si_bridges": 40, "oxygens_on_one_Si": 16, "O_O_bonds": 0}, "structure_from_the_learned_potentials": {"cell_angstrom": [10.5, 10.5, 29.0], "elements": "O O Si O O O O O O Si Si O Si Si Si O O O Si O O O Si O O O Si Si O O Si O O O Si O Si O O Si O O O O O Si O Si O Si Si O O Si Si Si O O O O O Si O O O O Si Si O O O O Hf O O Hf Hf O O Hf O O O Hf O O O O O O O O O Hf O O O Hf Hf O O Hf O Hf O O Hf O Hf O Hf O O O Hf O Hf Hf O O O O O Hf Hf O Hf Hf Hf Hf O O O O O O Hf O O O O Hf O O O O O Ge O O O O O O O O Lu Ge O Lu O Ge Lu Lu Ge O", "tags": "0111101110000010111110111110000101101110001000100110001101101110110101012112212111112221121122221122211112222121211112222211211211111122112222221111111111111111111111", "positions_angstrom": [[4.499, 5.243, 8.046], [1.806, 2.741, 9.884], [5.336, 10.399, 13.632], [7.135, 7.255, 11.772], [2.727, 1.753, 12.044], [5.368, 9.921, 7.876], [7.12, 9.84, 11.067], [6.758, 9.426, 13.616], [8.012, 4.77, 10.935], [0.792, 3.009, 8.696], [7.914, 2.068, 6.422], [8.447, 5.785, 8.555], [2.76, 0.124, 5.682], [0.438, 2.083, 5.912], [9.197, 4.889, 9.803], [2.792, 8.955, 5.268], [2.029, 6.184, 13.485], [10.315, 5.773, 10.514], [5.261, 5.953, 13.846], [6.286, 5.09, 12.918], [0.751, 8.532, 9.38], [0.823, 3.657, 5.527], [1.909, 9.198, 10.264], [6.027, 1.255, 9.846], [9.04, 8.756, 12.468], [7.982, 1.904, 11.528], [2.879, 3.052, 11.066], [3.788, 9.513, 8.069], [1.086, 4.467, 7.978], [6.609, 2.054, 5.417], [2.963, 7.455, 6.099], [3.166, 5.992, 10.424], [4.731, 3.863, 5.792], [5.7, 1.034, 12.508], [4.36, 5.112, 9.662], [4.02, 1.155, 5.263], [2.949, 5.867, 12.07], [4.125, 9.472, 13.232], [3.98, 7.59, 17.975], [8.201, 5.135, 7.098], [9.337, 1.757, 5.669], [6.716, 5.608, 6.529], [2.692, 4.252, 12.161], [8.079, 3.522, 7.126], [2.84, 0.066, 7.301], [6.01, 0.874, 8.292], [5.726, 5.678, 10.284], [5.057, 2.26, 5.95], [9.622, 5.495, 6.328], [9.063, 2.187, 12.72], [6.723, 0.92, 11.257], [3.342, 8.028, 7.576], [1.396, 0.926, 5.222], [5.08, 5.308, 6.517], [10.43, 1.548, 16.443], [7.438, 8.778, 12.243], [7.493, 1.018, 7.613], [0.081, 2.049, 12.144], [4.292, 6.616, 12.704], [1.676, 6.366, 6.116], [6.743, 7.226, 17.603], [6.8, 5.677, 11.469], [9.803, 3.418, 9.365], [4.261, 6.503, 5.718], [3.377, 9.504, 9.648], [7.673, 5.057, 15.614], [0.707, 5.04, 6.465], [1.282, 0.947, 12.155], [0.707, 1.94, 7.494], [4.169, 3.561, 10.19], [5.08, 1.998, 7.562], [1.231, 0.079, 10.796], [9.1, 4.66, 22.24], [5.643, 7.453, 19.908], [5.585, 4.937, 20.073], [3.849, 2.074, 23.345], [7.349, 2.074, 23.347], [3.813, 4.846, 18.166], [5.598, 6.023, 23.72], [2.188, 8.46, 17.626], [2.192, 10.266, 20.215], [0.682, 9.853, 18.298], [2.593, 9.439, 15.886], [9.27, 9.092, 18.146], [0.345, 8.797, 21.964], [9.101, 3.218, 23.769], [3.848, 8.796, 21.96], [0.349, 8.178, 14.524], [4.278, 5.122, 14.847], [3.853, 6.074, 21.761], [7.455, 4.777, 18.223], [7.327, 9.864, 18.166], [7.343, 8.795, 21.962], [9.093, 9.909, 22.247], [7.347, 6.076, 21.761], [9.094, 0.774, 23.719], [0.279, 4.737, 18.204], [0.305, 6.198, 19.605], [5.596, 9.912, 22.25], [7.353, 3.546, 21.953], [2.098, 3.216, 23.763], [0.498, 0.873, 19.704], [3.863, 10.165, 17.988], [5.544, 8.826, 18.48], [9.079, 4.931, 20.138], [0.349, 6.077, 21.76], [5.601, 4.662, 22.238], [5.597, 0.778, 23.726], [0.345, 7.319, 23.35], [9.172, 10.133, 19.945], [3.847, 7.32, 23.35], [5.538, 10.12, 20.068], [9.093, 8.464, 23.774], [0.193, 7.567, 17.46], [9.038, 3.485, 18.536], [2.082, 4.932, 20.056], [7.306, 6.196, 19.612], [0.347, 2.073, 23.343], [2.096, 6.02, 23.716], [3.851, 3.544, 21.951], [2.097, 0.774, 23.716], [0.345, 0.826, 21.76], [5.532, 2.092, 19.797], [7.336, 0.973, 19.601], [7.343, 7.32, 23.351], [2.104, 2.241, 19.641], [2.149, 3.729, 18.16], [2.096, 9.908, 22.244], [3.322, 0.777, 16.211], [3.817, 6.249, 19.613], [9.581, 0.146, 16.419], [3.733, 2.214, 17.679], [8.822, 1.158, 13.899], [8.719, 7.782, 15.864], [3.854, 0.826, 21.762], [2.096, 8.463, 23.772], [3.787, 1.018, 19.631], [10.356, 5.42, 15.136], [7.344, 0.826, 21.763], [0.349, 3.546, 21.949], [5.594, 8.467, 23.778], [2.1, 4.66, 22.238], [9.097, 6.022, 23.718], [5.599, 3.22, 23.764], [4.932, 0.639, 15.051], [9.106, 2.145, 19.995], [2.013, 6.832, 16.021], [0.064, 7.031, 15.76], [8.931, 3.704, 13.366], [2.103, 4.044, 16.091], [0.176, 2.073, 17.994], [1.873, 8.159, 11.624], [7.435, 2.246, 18.055], [6.04, 7.03, 14.8], [1.959, 7.377, 19.439], [1.08, 10.421, 13.396], [2.331, 8.618, 13.766], [2.539, 5.378, 15.11], [1.42, 1.428, 15.845], [10.329, 7.707, 11.013], [9.029, 7.422, 19.365], [7.284, 6.74, 16.005], [5.628, 3.562, 18.32], [9.465, 9.784, 14.364], [9.089, 4.224, 14.994], [9.482, 2.919, 16.117]]}, "structure_after_r2SCAN": {"cell_angstrom": [10.5, 10.5, 29.0], "elements": "O O Si O O O O O O Si Si O Si Si Si O O O Si O O O Si O O O Si Si O O Si O O O Si O Si O O Si O O O O O Si O Si O Si Si O O Si Si Si O O O O O Si O O O O Si Si O O O O Hf O O Hf Hf O O Hf O O O Hf O O O O O O O O O Hf O O O Hf Hf O O Hf O Hf O O Hf O Hf O Hf O O O Hf O Hf Hf O O O O O Hf Hf O Hf Hf Hf Hf O O O O O O Hf O O O O Hf O O O O O Ge O O O O O O O O Lu Ge O Lu O Ge Lu Lu Ge O", "tags": "0111101110000010111110111110000101101110001000100110001101101110110101012112212111112221121122221122211112222121211112222211211211111122112222221111111111111111111111", "positions_angstrom": [[4.499, 5.243, 8.046], [1.845, 2.742, 9.853], [5.545, 10.325, 13.556], [7.268, 7.172, 11.693], [2.861, 1.663, 11.941], [5.368, 9.921, 7.876], [7.186, 9.761, 10.975], [6.931, 9.324, 13.53], [8.053, 4.667, 10.875], [0.792, 3.009, 8.696], [7.914, 2.068, 6.422], [8.447, 5.785, 8.555], [2.76, 0.124, 5.682], [0.438, 2.083, 5.912], [9.218, 4.838, 9.754], [2.792, 8.955, 5.268], [2.146, 6.102, 13.423], [10.373, 5.674, 10.457], [5.384, 5.863, 13.768], [6.381, 4.996, 12.832], [0.893, 8.417, 9.322], [0.823, 3.657, 5.527], [2.009, 9.111, 10.23], [6.054, 1.236, 9.847], [9.166, 8.709, 12.332], [8.169, 1.784, 11.372], [2.961, 2.993, 11.006], [3.788, 9.513, 8.069], [1.086, 4.467, 7.978], [6.609, 2.054, 5.417], [2.963, 7.455, 6.099], [3.224, 5.937, 10.398], [4.731, 3.863, 5.792], [5.921, 1.009, 12.498], [4.414, 5.07, 9.639], [4.02, 1.155, 5.263], [3.058, 5.79, 12.033], [4.299, 9.453, 13.136], [4.199, 7.419, 17.831], [8.201, 5.135, 7.098], [9.337, 1.757, 5.669], [6.716, 5.608, 6.529], [2.804, 4.174, 12.128], [8.079, 3.522, 7.126], [2.84, 0.066, 7.301], [6.01, 0.874, 8.292], [5.783, 5.648, 10.236], [5.057, 2.26, 5.95], [9.622, 5.495, 6.328], [9.215, 2.088, 12.584], [6.854, 0.859, 11.185], [3.342, 8.028, 7.576], [1.396, 0.926, 5.222], [5.08, 5.308, 6.517], [10.668, 1.407, 16.284], [7.562, 8.701, 12.131], [7.493, 1.018, 7.613], [0.247, 1.983, 12.058], [4.402, 6.557, 12.654], [1.676, 6.366, 6.116], [6.941, 7.02, 17.468], [6.875, 5.607, 11.397], [9.802, 3.364, 9.334], [4.261, 6.503, 5.718], [3.469, 9.483, 9.656], [7.827, 4.896, 15.433], [0.707, 5.04, 6.465], [1.421, 0.864, 12.081], [0.707, 1.94, 7.494], [4.246, 3.512, 10.138], [5.08, 1.998, 7.562], [1.305, -0.02, 10.739], [9.345, 4.452, 22.054], [5.874, 7.261, 19.757], [5.829, 4.731, 19.886], [4.094, 1.866, 23.159], [7.594, 1.866, 23.161], [4.047, 4.671, 17.98], [5.843, 5.815, 23.534], [2.396, 8.272, 17.49], [2.44, 10.056, 20.023], [0.895, 9.677, 18.12], [2.835, 9.271, 15.769], [9.483, 8.908, 17.981], [0.59, 8.589, 21.778], [9.346, 3.01, 23.583], [4.093, 8.588, 21.775], [0.523, 8.08, 14.423], [4.424, 5.006, 14.755], [4.098, 5.866, 21.576], [7.713, 4.596, 18.038], [7.548, 9.668, 17.992], [7.588, 8.587, 21.776], [9.338, 9.701, 22.061], [7.592, 5.868, 21.576], [9.339, 0.566, 23.534], [0.512, 4.562, 18.038], [0.522, 6.015, 19.426], [5.841, 9.705, 22.064], [7.598, 3.338, 21.768], [2.343, 3.008, 23.577], [0.741, 0.682, 19.524], [4.118, 9.999, 17.834], [5.768, 8.633, 18.327], [9.32, 4.733, 19.963], [0.594, 5.869, 21.574], [5.846, 4.454, 22.052], [5.842, 0.57, 23.54], [0.59, 7.112, 23.164], [9.403, 9.937, 19.772], [4.092, 7.112, 23.164], [5.782, 9.923, 19.905], [9.338, 8.256, 23.588], [0.383, 7.386, 17.34], [9.283, 3.296, 18.376], [2.326, 4.726, 19.874], [7.537, 6.007, 19.436], [0.592, 1.865, 23.158], [2.341, 5.813, 23.53], [4.096, 3.337, 21.766], [2.342, 0.566, 23.531], [0.59, 0.618, 21.574], [5.782, 1.894, 19.614], [7.577, 0.779, 19.417], [7.588, 7.112, 23.165], [2.34, 2.038, 19.465], [2.38, 3.548, 17.998], [2.341, 9.7, 22.059], [3.563, 0.606, 16.093], [4.055, 6.055, 19.432], [9.795, 0.023, 16.277], [3.978, 2.05, 17.526], [8.979, 1.061, 13.766], [8.901, 7.627, 15.754], [4.099, 0.618, 21.577], [2.341, 8.255, 23.587], [4.032, 0.833, 19.465], [10.524, 5.29, 14.992], [7.589, 0.618, 21.577], [0.594, 3.338, 21.764], [5.839, 8.259, 23.593], [2.345, 4.452, 22.052], [9.342, 5.815, 23.532], [5.844, 3.012, 23.579], [5.215, 0.511, 15.01], [9.348, 1.948, 19.829], [2.183, 6.671, 15.936], [0.24, 6.896, 15.626], [9.073, 3.607, 13.212], [2.273, 3.873, 15.944], [0.412, 1.91, 17.836], [2.014, 8.071, 11.567], [7.693, 2.051, 17.88], [6.195, 6.926, 14.71], [2.187, 7.167, 19.284], [1.234, 10.343, 13.326], [2.512, 8.55, 13.669], [2.685, 5.238, 14.998], [1.667, 1.276, 15.718], [10.45, 7.6, 10.955], [9.242, 7.233, 19.216], [7.474, 6.571, 15.862], [5.874, 3.371, 18.127], [9.61, 9.677, 14.245], [9.271, 4.08, 14.847], [9.722, 2.782, 15.958]]}, "run_times": ["melt and quench of 2 cells with the learned potential PET-MAD, 64 runs (166 atoms): 2,081 to 5,269 s each on 4 vCPUs (AMD EPYC, Intel Xeon).", "r²SCAN relaxation, 128 runs (166 atoms): 111 to 739 s each on 16 vCPUs (AMD EPYC, Intel Xeon).", "HSE06 single point, 4 runs (166 atoms): 415 to 2,049 s each on 16 vCPUs (AMD EPYC, Intel Xeon)."]}